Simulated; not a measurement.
{"formula": "Ba4PdTaO8", "space_group": "Cmmm", "property": "a calculation that gave no result", "of": {"calculation": "magnetocrystalline anisotropy", "settings": {"functional": "r2SCAN", "self-consistent": false}}, "method": {"name": "magnetocrystalline anisotropy, for the crystal as relaxed in r²SCAN", "program": "dft"}, "notes": ["The remaining notes are on the crystal's structure and ground state.", "r²SCAN can choose the wrong magnetic order, or give one to a crystal that really has none."], "caution": "The crystal's structure or ground state is in some doubt; see the notes after the results.", "structure": {"cell": {"a": 5.856, "b": 13.178, "c": 5.847}, "sites": [["Ba", "4i", 0, 0.3546, 0], ["Ba", "4j", 0, 0.1434, 0.5], ["Pd", "2a", 0, 0, 0], ["Ta", "2c", 0.5, 0, 0.5], ["O", "4i", 0, 0.1561, 0], ["O", "4j", 0, 0.3468, 0.5], ["O", "8o", 0.2615, 0, 0.2614]], "relaxed_in": "r²SCAN", "starting_structure": "a calculated one, made by putting other elements into a structure from the Materials Project or the Crystallography Open Database and relaxing it with the learned potential PET-OMat"}, "ground_state": {"method": "r²SCAN", "program": "dft", "energy_above_hull_meV_per_atom": 11, "magnetic_order": "antiferromagnetic"}, "notes_on_the_results": {"notes": ["The anisotropy is not settled, since second variation couldn't be solved, and self-consistent runs alone aren't made for an order of so low a symmetry. The finest k-mesh has 36 points, with a smearing of 0.05 eV.", "The remaining notes are on the crystal's structure and ground state.", "Without a U, the gap in r²SCAN of a compound with moments on an open d shell can be several times too narrow."]}, "run_times": {"this_calculation": ["r²SCAN single point with force-theorem magnetic anisotropy, stopped by an error (28 atoms, 36 k-points, spin-polarised): 2.3 min on 16 vCPUs (Intel Xeon).", "r²SCAN single point (28 atoms, 36 k-points, spin-polarised): 40 s on 16 vCPUs (AMD EPYC).", "pymatgen, Ewald sums of magnetic dipoles: 1 s on 4 vCPUs (AMD EPYC).", "Together these used 47 vCPU-minutes."]}}